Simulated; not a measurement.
{"series": "A free film of a compound in the phase monoclinic (P2₁/c) with (011) faces, 10 layers of cations thick, at its crystal's own lattice, bare", "what_changes": "the compound", "about": "These values are gathered from the members' own records, and the series may have further members that aren't given here. A pair of members is compared in the methods that have both. The methods disagree on it if two put it in opposite orders, each by more than any stated margin, and it's otherwise too close to tell if one is within that margin. Signs are counted likewise. A percentage is null where the mean size is within the margin. Agreement between methods doesn't show that they're right.", "quantities": [{"quantity": "the mean surface energy of its two faces, in J/m²", "methods_and_checks": ["Single points, in VASP unless another code is named, on r²SCAN+rVV10 structures that the learned potential PET-MAD searched, at 0 K with static nuclei. One-shot HSE06 is HSE06's energy and levels on r²SCAN+rVV10's orbitals, without self-consistency. r²SCAN+rVV10's bare surface energies, as means over Wulff shapes, against 17 measured on oxides, nearly all by calorimetry on powders: 28% off on average (our mark is 25%), and 7 are too large in size; the changes between them are 79% off (mark 50%), and 37 of 49 go the right way. This missed our marks. The measurements disagree too: monoclinic ZrO2 has 3.45 J/m² by its heat of solution (Radha et al., 2009), and 1.93 by that of adsorbing water (Drazin and Castro, 2015). r²SCAN+rVV10's shifts of the outer atoms, against 18 from diffraction on TiO2, Al2O3, MgO and ZnO: 64% off on average (our mark is 40%), and 12 are too large in size; 16 of 18 have the right sign. This missed our marks. A search with twice the effort, from another seed, found a lower form, by over 0.02 J/m², in 0 of 40 bare films that keep their phase. The largest gain was 0.00 J/m², or 0% of their mean surface energy. The records give the forms so found, but a film with no such start may have missed as much."], "members": [{"member": "HfO2", "r²SCAN+rVV10": 1.986, "r²SCAN": 1.752, "PBEsol": 1.635, "LDA": 1.834, "one-shot HSE06": 1.615}, {"member": "ZrO2", "r²SCAN+rVV10": 1.803, "r²SCAN": 1.589, "PBEsol": 1.491, "LDA": 1.691, "one-shot HSE06": 1.487}, {"member": "Hf0.5Zr0.5O2", "r²SCAN+rVV10": 1.89, "r²SCAN": 1.667, "PBEsol": 1.56, "LDA": 1.76, "one-shot HSE06": 1.548}], "agreement": {"margin": 0.02, "all methods": {"on_each_member's_sign": {"agree": 3, "disagree": 0}, "on_each_pair's_order": {"agree": 3, "disagree": 0}}, "r²SCAN against r²SCAN+rVV10": {"on_each_member's_sign": {"agree": 3, "disagree": 0}, "on_each_pair's_order": {"agree": 3, "disagree": 0}, "mean_difference": -0.224, "mean_absolute_difference_as_percent_of_the_mean_size": 11.8, "mean_absolute_difference_in_changes_between_members_as_percent_of_their_mean_size": 10.9}, "PBEsol against r²SCAN+rVV10": {"on_each_member's_sign": {"agree": 3, "disagree": 0}, "on_each_pair's_order": {"agree": 3, "disagree": 0}, "mean_difference": -0.331, "mean_absolute_difference_as_percent_of_the_mean_size": 17.5, "mean_absolute_difference_in_changes_between_members_as_percent_of_their_mean_size": 21.3}, "LDA against r²SCAN+rVV10": {"on_each_member's_sign": {"agree": 3, "disagree": 0}, "on_each_pair's_order": {"agree": 3, "disagree": 0}, "mean_difference": -0.131, "mean_absolute_difference_as_percent_of_the_mean_size": 6.9, "mean_absolute_difference_in_changes_between_members_as_percent_of_their_mean_size": 21.9}, "one-shot HSE06 against r²SCAN+rVV10": {"on_each_member's_sign": {"agree": 3, "disagree": 0}, "on_each_pair's_order": {"agree": 3, "disagree": 0}, "mean_difference": -0.343, "mean_absolute_difference_as_percent_of_the_mean_size": 18.1, "mean_absolute_difference_in_changes_between_members_as_percent_of_their_mean_size": 30.1}}}, {"quantity": "the film's energy over the compound's usual crystal, in meV per cation", "methods_and_checks": ["Single points, in VASP unless another code is named, on r²SCAN+rVV10 structures that the learned potential PET-MAD searched, at 0 K with static nuclei. One-shot HSE06 is HSE06's energy and levels on r²SCAN+rVV10's orbitals, without self-consistency. r²SCAN+rVV10's bare surface energies, as means over Wulff shapes, against 17 measured on oxides, nearly all by calorimetry on powders: 28% off on average (our mark is 25%), and 7 are too large in size; the changes between them are 79% off (mark 50%), and 37 of 49 go the right way. This missed our marks. The measurements disagree too: monoclinic ZrO2 has 3.45 J/m² by its heat of solution (Radha et al., 2009), and 1.93 by that of adsorbing water (Drazin and Castro, 2015). r²SCAN+rVV10's shifts of the outer atoms, against 18 from diffraction on TiO2, Al2O3, MgO and ZnO: 64% off on average (our mark is 40%), and 12 are too large in size; 16 of 18 have the right sign. This missed our marks. A search with twice the effort, from another seed, found a lower form, by over 0.02 J/m², in 0 of 40 bare films that keep their phase. The largest gain was 0.00 J/m², or 0% of their mean surface energy. The records give the forms so found, but a film with no such start may have missed as much."], "members": [{"member": "HfO2", "r²SCAN+rVV10": 461.9, "r²SCAN": 407.7, "PBEsol": 380.4, "LDA": 426.6, "one-shot HSE06": 375.7}, {"member": "ZrO2", "r²SCAN+rVV10": 426.9, "r²SCAN": 376.3, "PBEsol": 353.1, "LDA": 400.5, "one-shot HSE06": 352.1}, {"member": "Hf0.5Zr0.5O2", "r²SCAN+rVV10": 443.4, "r²SCAN": 391.1, "PBEsol": 366.0, "LDA": 412.8, "one-shot HSE06": 363.2}], "agreement": {"margin": 3.0, "all methods": {"on_each_member's_sign": {"agree": 3, "disagree": 0}, "on_each_pair's_order": {"agree": 3, "disagree": 0}}, "r²SCAN against r²SCAN+rVV10": {"on_each_member's_sign": {"agree": 3, "disagree": 0}, "on_each_pair's_order": {"agree": 3, "disagree": 0}, "mean_difference": -52.4, "mean_absolute_difference_as_percent_of_the_mean_size": 11.8, "mean_absolute_difference_in_changes_between_members_as_percent_of_their_mean_size": 10.3}, "PBEsol against r²SCAN+rVV10": {"on_each_member's_sign": {"agree": 3, "disagree": 0}, "on_each_pair's_order": {"agree": 3, "disagree": 0}, "mean_difference": -77.6, "mean_absolute_difference_as_percent_of_the_mean_size": 17.5, "mean_absolute_difference_in_changes_between_members_as_percent_of_their_mean_size": 22.0}, "LDA against r²SCAN+rVV10": {"on_each_member's_sign": {"agree": 3, "disagree": 0}, "on_each_pair's_order": {"agree": 3, "disagree": 0}, "mean_difference": -30.8, "mean_absolute_difference_as_percent_of_the_mean_size": 6.9, "mean_absolute_difference_in_changes_between_members_as_percent_of_their_mean_size": 25.4}, "one-shot HSE06 against r²SCAN+rVV10": {"on_each_member's_sign": {"agree": 3, "disagree": 0}, "on_each_pair's_order": {"agree": 3, "disagree": 0}, "mean_difference": -80.4, "mean_absolute_difference_as_percent_of_the_mean_size": 18.1, "mean_absolute_difference_in_changes_between_members_as_percent_of_their_mean_size": 32.6}}}, {"quantity": "the film's gap, in eV", "methods_and_checks": ["Single points, in VASP unless another code is named, on r²SCAN+rVV10 structures that the learned potential PET-MAD searched, at 0 K with static nuclei. One-shot HSE06 is HSE06's energy and levels on r²SCAN+rVV10's orbitals, without self-consistency. The crystals' ionisation energies in HSE06, one-shot or self-consistent, against 9 from photoemission on oxides and GaN: 7% off on average (our mark is 10%), and 3 are too large in size; the changes between them are 71% off (mark 50%), and 24 of 27 go the right way. This missed our marks. A search with twice the effort, from another seed, found a lower form, by over 0.02 J/m², in 0 of 40 bare films that keep their phase. The largest gain was 0.00 J/m², or 0% of their mean surface energy. The records give the forms so found, but a film with no such start may have missed as much. One-shot gaps are wider than self-consistent ones by 10% in TiO2, 32% in CeO2, and within 5% of them in our other compounds that had both."], "members": [{"member": "HfO2", "r²SCAN+rVV10": 4.5, "one-shot HSE06": 5.5}, {"member": "ZrO2", "r²SCAN+rVV10": 4.18, "one-shot HSE06": 5.37}, {"member": "Hf0.5Zr0.5O2", "r²SCAN+rVV10": 4.2, "one-shot HSE06": 5.39}], "agreement": {"margin": 0.05, "one-shot HSE06 against r²SCAN+rVV10": {"on_each_member's_sign": {"agree": 3, "disagree": 0}, "on_each_pair's_order": {"agree": 2, "disagree": 0, "too_close_to_tell": 1}, "mean_difference": 1.13, "mean_absolute_difference_as_percent_of_the_mean_size": 26.2, "mean_absolute_difference_in_changes_between_members_as_percent_of_their_mean_size": 59.4}}}, {"quantity": "the crystal's ionisation energy through the film's faces, as their mean, in eV", "methods_and_checks": ["Single points, in VASP unless another code is named, on r²SCAN+rVV10 structures that the learned potential PET-MAD searched, at 0 K with static nuclei. One-shot HSE06 is HSE06's energy and levels on r²SCAN+rVV10's orbitals, without self-consistency. The crystals' ionisation energies in HSE06, one-shot or self-consistent, against 9 from photoemission on oxides and GaN: 7% off on average (our mark is 10%), and 3 are too large in size; the changes between them are 71% off (mark 50%), and 24 of 27 go the right way. This missed our marks. A search with twice the effort, from another seed, found a lower form, by over 0.02 J/m², in 0 of 40 bare films that keep their phase. The largest gain was 0.00 J/m², or 0% of their mean surface energy. The records give the forms so found, but a film with no such start may have missed as much. One-shot gaps are wider than self-consistent ones by 10% in TiO2, 32% in CeO2, and within 5% of them in our other compounds that had both."], "members": [{"member": "HfO2", "r²SCAN+rVV10": 6.36, "one-shot HSE06": 7.1}, {"member": "ZrO2", "r²SCAN+rVV10": 6.28, "one-shot HSE06": 7.01}, {"member": "Hf0.5Zr0.5O2", "r²SCAN+rVV10": 6.32, "one-shot HSE06": 7.05}], "agreement": {"margin": 0.05, "one-shot HSE06 against r²SCAN+rVV10": {"on_each_member's_sign": {"agree": 3, "disagree": 0}, "on_each_pair's_order": {"agree": 1, "disagree": 0, "too_close_to_tell": 2}, "mean_difference": 0.733, "mean_absolute_difference_as_percent_of_the_mean_size": 11.6, "mean_absolute_difference_in_changes_between_members_as_percent_of_their_mean_size": 12.5}}}, {"quantity": "the mean surface stress, in N/m", "methods_and_checks": ["Single points, in VASP unless another code is named, on r²SCAN+rVV10 structures that the learned potential PET-MAD searched, at 0 K with static nuclei. One-shot HSE06 is HSE06's energy and levels on r²SCAN+rVV10's orbitals, without self-consistency. It hasn't been checked against measurements. A search with twice the effort, from another seed, found a lower form, by over 0.02 J/m², in 0 of 40 bare films that keep their phase. The largest gain was 0.00 J/m², or 0% of their mean surface energy. The records give the forms so found, but a film with no such start may have missed as much."], "members": [{"member": "HfO2", "r²SCAN+rVV10": 0.2}, {"member": "ZrO2", "r²SCAN+rVV10": 0.37}, {"member": "Hf0.5Zr0.5O2", "r²SCAN+rVV10": 0.3}]}]}